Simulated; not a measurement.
{"formula": "Y4RhIr2", "space_group": "R-3m", "property": "surface energy and work function", "of": {"face": "(0 0 0 1)", "termination": "Y, with Ir at 1.01 Å beneath it as cut"}, "method": {"name": "r²SCAN on a slab", "program": "dft", "known_error": "In our r²SCAN tests, work functions were 0.2 eV too low on average and up to 0.7 (37 faces of 16 crystals), and five elements' mean surface energies within 21% of measurement; compounds' are untested."}, "notes": ["The surface stress is rough: in our test on one face of a metal, it went from 0.8 to 1.9 N/m with the mesh and the thickness.", "The cut breaks 15.0 Y–Y (3.38 Å) and 10.0 Y–Ir (2.94 Å) bonds per nm², for the two new faces together.", "The slab is bare and stoichiometric. A learned potential (PET-OMat) chose its cut and starting positions, from which r²SCAN relaxed it. A reconstruction may have been missed, and no other thickness was tried.", "The values leave out spin–orbit coupling."], "structure": {"cell": {"a": 4.802, "c": 23.571}, "sites": [["Y", "6c", 0, 0, 0.1257], ["Y", "6c", 0, 0, 0.3763], ["Rh", "3a", 0, 0, 0], ["Ir", "6c", 0, 0, 0.2503]], "relaxed_in": "r²SCAN", "starting_structure": "a calculated one from the Alexandria database", "slab": {"atoms": 14, "thickness_A": 15.7, "surface_cell": {"a": 4.8, "b": 4.8, "gamma": 120.0}}}, "values": {"surface_energy_J_per_m2": 0.95, "work_function_eV": 2.52, "tensile_surface_stress_averaged_over_directions_N_per_m": 1.9, "outer_atoms_move_out_from_slab_middle_A": {"Y": -0.05}}, "ground_state": {"method": "r²SCAN", "program": "dft", "energy_above_hull_meV_per_atom": 0, "magnetic_order": "none"}, "run_times": {"this_property": ["The learned potential PET-OMat, first guess at the structure, which DFT may not use (7 atoms): 7 s on 4 vCPUs (Intel Xeon).", "The learned potential PET-OMat, screening and relaxations of candidate slabs, 3 runs (at most 112 atoms): from 36 s (1 face) to 2.0 min (14 faces) on 16 vCPUs (Intel Xeon), summing to 3.3 min.", "r²SCAN relaxation in a fixed cell, 4 runs (cell with vacuum): from 11 s (14 atoms, 64 k-points, 6 steps) to 98 s (56 atoms, 20 k-points, 5 steps) on 16 vCPUs (AMD EPYC), summing to 4.7 min.", "r²SCAN single point, 4 runs: from 21 s (14 atoms, 144 k-points, cell with vacuum) to 1.7 min (7 atoms, 1,428 k-points) on 4 vCPUs (AMD EPYC), summing to 4.4 min.", "r²SCAN single point, 4 runs: from 50 s (14 atoms, 714 k-points) to 1.9 min (56 atoms, 42 k-points, cell with vacuum) on 16 vCPUs (AMD EPYC), summing to 5.1 min.", "Together these used 3.8 vCPU-hours.", "These runs were for 4 cuts of its faces together."]}}